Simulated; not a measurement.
{"formula": "PbPuBr6", "space_group": "C2/m", "property": "band gap", "method": {"name": "HSE06, without phonons or spin–orbit coupling", "program": "dft", "known_error": "We have no test on such magnets, and in our tests on four magnetic dioxides of actinides HSE06 missed the measured gap by 0.3 eV on average."}, "notes": ["The least direct gap is taken within one spin.", "HSE06's band edges were sought on its k-mesh, at points where the ground state's bands lie at or near their edges, and where its own levels pointed to a narrower gap. So a place that symmetry doesn't fix is usually taken from those bands, and is only rough.", "Spin–orbit coupling, which is left out, splits a partly filled f shell, and may change this gap markedly.", "Coordinates of k are in the reciprocal axes of the conventional cell.", "The remaining notes are on the crystal's structure and ground state.", "A partly filled 5f shell has several states in r²SCAN, and a calculation can end in one that is up to 0.1 eV per atom above the lowest, with another gap and another ranking of the magnetic orders.", "r²SCAN puts the filled 5f levels of plutonium too high and the empty ones too low, so the real gap may be much wider than r²SCAN's, as it was by 1.5 to 2 eV in our tests of three dioxides.", "r²SCAN+rVV10 can choose the wrong magnetic order, or give one to a crystal that really has none."], "caution": "The crystal's structure or ground state is in some doubt; see the notes after the results.", "structure": {"cell": {"a": 7.166, "b": 11.463, "c": 7.162, "beta": 106.1}, "sites": [["Pb", "2a", 0, 0, 0], ["Pu", "2d", 0, 0.5, 0.5], ["Br", "4i", 0.2391, 0, 0.7167], ["Br", "8j", 0.2157, 0.3329, 0.7464]], "relaxed_in": "r²SCAN+rVV10", "starting_structure": "a calculated one from the Alexandria database"}, "values": {"band_gap_eV": 1.37, "gap_type": "indirect", "valence_top_at": "zone-boundary point k = (0.5, 0.5, 0)", "conduction_bottom_at": "near k = (0.45, 0, −0.56)", "least_direct_gap_eV": 1.56, "least_direct_gap_at": "zone-boundary point k = (0.5, 0.5, 0)", "band_gap_with_spin_orbit_eV": null}, "ground_state": {"method": "r²SCAN+rVV10", "program": "dft", "energy_above_hull_meV_per_atom": 33, "band_gap_eV": 0.51, "band_gap_with_spin_orbit_eV": 0.64, "magnetic_order": "ferromagnetic", "kind_of_order_is_decided_in_this_method": false}, "notes_on_the_results": {"notes": ["Both edges belong to the majority spin.", "HSE06 with spin–orbit coupling isn't set up here for magnets. The change that the coupling makes in r²SCAN+rVV10 would leave a gap of 1.49 eV, but what it does to this partly filled shell there needn't hold in HSE06.", "The remaining notes are on the crystal's structure and ground state.", "The ground state's moments on plutonium are the spins alone, without the orbital moments that spin–orbit coupling brings. The real moments on plutonium, and their order, may be quite different, or they may vanish.", "The magnetic order is undecided, since the lowest states are too close to rank with confidence."]}, "run_times": {"this_property": ["HSE06 single point with band energies, 2 runs (8 atoms, 3×3×3 k-mesh, bands at 8 k-points, spin-polarised): 3.0 to 8.8 min each on 16 vCPUs.", "PBEsol+U single point, 3 runs (8 atoms, 8 k-points, spin-polarised): 10 to 57 s each on 4 vCPUs (Intel Xeon), summing to 95 s.", "PBEsol+U search for the lowest filling of the orbitals (8 atoms, 8 k-points, spin-polarised, light settings): 2.2 min on 4 vCPUs (Intel Xeon).", "Together these used 3.4 vCPU-hours."]}}